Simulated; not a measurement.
{"formula": "TiAu", "space_group": "P4/nmm", "property": "relaxed structure and ground state", "method": {"name": "r²SCAN", "program": "dft", "spin_orbit_shift_from": {"band gap": "r²SCAN+SOC", "formation energy": "r²SCAN+SOC"}, "in_general": "The crystal is relaxed with density functional theory in a plane-wave PAW code, using r²SCAN, a meta-GGA functional, with spin. DFT starts from a learned potential's guess (PET-MAD or PET-OMat) where that lies near the starting structure, and from the starting structure too where the guess goes far. A few collinear magnetic orders are tried wherever a moment survives, and the relaxation keeps the starting symmetry unless such an order lowers it. All this is at 0 K, for perfectly ordered crystals, without zero-point energy, spin–orbit coupling, a Hubbard U or long-range dispersion forces."}, "structure": {"origin_choice": 2, "cell": {"a": 3.326, "c": 6.085}, "sites": [["Ti", "2c", 0.25, 0.25, 0.136], ["Au", "2c", 0.25, 0.25, 0.6395]], "relaxed_in": "r²SCAN", "starting_structure": "a calculated one from the Materials Project", "before_relaxation": {"space_group": "P4/nmm", "origin_choice": 2, "cell": {"a": 3.322, "c": 6.103}, "sites": [["Ti", "2c", 0.25, 0.25, 0.1355], ["Au", "2c", 0.25, 0.25, 0.6397]]}}, "values": {"volume_Å3_per_atom": 16.83, "density_g_per_cm3": 12.08, "formation_energy_eV_per_atom": -0.471, "cohesive_energy_eV_per_atom": 4.52, "band_gap_eV": 0.0, "formation_energy_with_spin_orbit_eV_per_atom": -0.499, "band_gap_with_spin_orbit_eV": 0.0, "magnetic_order": "none"}, "notes_on_the_results": {"notes": ["Relaxed TiAu: space group P4/nmm, 4 atoms in the primitive cell, 16.83 Å³ per atom, 12.08 g/cm³", "Neighbours: Ti has 6 Au (4 at 2.72, 1 at 3.02 and 1 at 3.06 Å) and 8 Ti (4 at 2.88 and 4 at 3.33 Å). Au has 6 Ti (4 at 2.72, 1 at 3.02 and 1 at 3.06 Å) and 4 Au at 2.90 Å.", "Formation energy: −0.471 eV per atom, from ω-Ti (space group P6/mmm, lower in r²SCAN than its usual form) and fcc Au (space group Fm-3m).", "Magnetism: no moments. No lower state came from starting with parallel spins.", "Band gap (r²SCAN): none, so it is a metal. The density of states at the Fermi level, averaged over about 0.1 eV, is 0.51 per eV per atom.", "In r²SCAN it is a metal with spin–orbit coupling and without it. The coupling raises the density of states at the Fermi level by 0.01 per eV per atom, to 0.52.", "In r²SCAN the coupling lowers the formation energy by 0.028 eV per atom, to −0.499."]}, "run_times": {"this_calculation": ["r²SCAN single point, 4 runs (4 atoms): from 3 s (486 k-points, light settings) to 7 s (128 k-points, spin-polarised) on 4 vCPUs (AMD EPYC), summing to 17 s.", "r²SCAN relaxation (4 atoms, 512 k-points, 7 steps): 6 s on 4 vCPUs (AMD EPYC).", "r²SCAN relaxation (4 atoms, 3,150 k-points, 6 steps): 10 s on 16 vCPUs (AMD EPYC).", "r²SCAN single point with band energies (4 atoms, 648 k-points, bands at 288 k-points): 5 s on 4 vCPUs (AMD EPYC).", "r²SCAN single point with density of states (4 atoms, 2,000 k-points): 6 s on 4 vCPUs (AMD EPYC).", "r²SCAN+SOC single point with density of states (4 atoms, 2,000 k-points): 14 s on 16 vCPUs (AMD EPYC).", "Together these used 8.7 vCPU-minutes."]}}